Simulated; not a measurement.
{"material": "amorphous C₅₃H₄₇ at 1.738 g/cm³", "family": "covalent amorphous films", "design": {"base": "C", "second": "H", "second_percent": 47, "third": null, "third_percent": 0, "fourth": null, "fourth_percent": 0, "packing": 75}, "nominal_atomic_percent": {"C": 53.0, "H": 47.0}, "method": "One cell of this glass, which learned potentials quenched from the melt and DFT then relaxed. One cell's values scatter about the glass's. Springs hindered gas molecules from forming while it was hot, and where there is Si they also hinder any O from bonding to C or H. The density is an input. So fast a quench leaves far more dangling bonds than a real film has, and the composition may really crystallise or unmix. VASP then calculated the cells in r²SCAN+rVV10 at one k-point, without spin. A cell counts as relaxed if no force is over 0.15 eV/Å. A learned potential proposes how the ions follow a strain or a field, and directions in which it slides are pinned. That can leave one cell's modulus a fifth too high. The moduli are Voigt's averages, an upper bound. Neighbours are counted within 0.4 Å of the sum of their covalent radii but not across four-membered rings, and their means are over the atoms other than hydrogen. The mean bond length averages each kind of bond's median, and leaves out bonds to hydrogen. The formation energy is from the elements' crystals and molecules, whose runs had their own cutoff and k-meshes, with no correction. The electrons' responses are plain r²SCAN's. The spectrum is of independent electrons on a finer mesh, with the empty bands raised by HSE06's shift. The index is at 633 nm, from ε∞ in a finite field, with that spectrum's dispersion. A defect's absorption can pull a cell's index below √ε∞.", "check_against_measurements": {"summary": "Against measurements on deposited films, at their measured densities, this method's mean error, and its root-mean-square error in a change, were: Young's modulus 15% high and 31% (9 cases, and 4 with no value); index 31% high and 76% (10 cases, and 7 with no value); dielectric constant κ 4% low and 23% (13 cases, and 1 with no value). Over amorphous materials of all sorts, they were 1% high and 2% for 50 bond lengths, and 1% high and 13% for 53 coordination numbers. The index did no better than predicting no change. No formation energy or thermal conductivity was compared.", "properties": {"Young's modulus": {"bar": "missed, with an error in a change of 31%, against a bar of 22% and 143% for predicting no change", "least_change_taken_as_resolved": "37%"}, "dielectric constant κ": {"bar": "missed, with an error in a change of 23%, against a bar of 15% and 40% for predicting no change", "least_change_taken_as_resolved": "27%"}, "mean bond length": {"bar": "missed, with an error in a change of 2.7% among films, against a bar of 2% and 22% for predicting no change", "least_change_taken_as_resolved": "4%"}, "mean coordination number": {"bar": "missed, with an error in a change of 13% (15% among films), against a bar of 10% and 69% for predicting no change", "least_change_taken_as_resolved": "17%"}}, "failed": {"refractive index": "an error in a change of 76%, against a bar of 3.5% and 18% for predicting no change"}}, "atoms_in_the_cell": {"C": 79, "H": 70}, "density_g_per_cm3": 1.738, "youngs_modulus_gpa": 105.227, "mean_coordination": 3.519, "mean_bond_length_angstrom": 1.501, "formation_energy_ev_per_atom": 0.121, "pressure_gpa": 4.416, "bulk_modulus_gpa": 87.098, "shear_modulus_gpa": 40.514, "hse06_gap_between_levels_at_gamma_ev": 0.84, "failures": ["It gave no response to a field. Its ε∞ was very uneven or far too large, as a level in the gap can make it, and is left out."], "structure_from_the_learned_potential": {"cubic_cell_side_angstrom": 9.913, "positions_angstrom": {"C": [[3.446, 6.6, 1.437], [4.584, 8.232, 2.829], [1.131, 8.67, 1.931], [9.561, 0.81, 5.929], [7.374, 2.296, 1.415], [8.363, 6.489, 8.69], [0.061, 8.445, 4.63], [8.291, 5.424, 1.731], [4.719, 5.418, 9.695], [4.394, 4.576, 0.796], [4.289, 3.96, 6.271], [0.531, 4.285, 1.719], [6.41, 2.598, 6.966], [1.671, 2.996, 3.631], [0.791, 9.871, 9.685], [6.549, 7.656, 5.459], [8.285, 4.664, 5.699], [1.41, 7.557, 4.227], [8.028, 3.945, 4.598], [8.342, 1.82, 8.201], [4.473, 1.255, 2.968], [1.769, 9.313, 0.718], [0.484, 0.689, 3.527], [9.146, 8.641, 3.399], [2.127, 8.292, 3.045], [9.906, 9.549, 2.499], [5.367, 3.056, 6.049], [1.913, 9.859, 5.694], [9.67, 6.631, 6.245], [9.071, 0.345, 1.494], [2.112, 4.943, 5.595], [1.841, 3.942, 2.431], [3.177, 3.964, 5.387], [7.812, 0.952, 1.993], [6.642, 8.737, 8.494], [1.433, 1.671, 2.964], [8.194, 0.998, 5.88], [7.131, 7.664, 2.191], [4.195, 2.265, 4.031], [5.744, 5.528, 2.688], [9.56, 5.25, 5.903], [3.037, 3.007, 4.361], [2.642, 3.052, 1.543], [6.93, 6.145, 1.935], [7.527, 1.785, 6.908], [8.124, 9.012, 8.395], [9.703, 2.286, 7.851], [9.276, 4.663, 2.529], [7.979, 7.982, 3.378], [9.425, 0.381, 0.166], [9.119, 3.725, 3.646], [2.924, 8.715, 5.728], [2.313, 7.389, 5.453], [0.376, 1.686, 6.818], [3.41, 7.717, 2.448], [8.332, 0.507, 9.063], [2.072, 1.735, 1.739], [0.497, 3.447, 4.482], [0.552, 9.877, 4.999], [0.791, 4.617, 5.343], [2.533, 6.229, 6.159], [3.446, 1.019, 9.8], [2.414, 0.73, 0.793], [3.948, 6.695, 9.838], [9.075, 7.526, 5.425], [7.801, 7.277, 4.674], [8.941, 7.856, 8.987], [3.75, 3.27, 0.74], [4.323, 5.424, 2.019], [5.755, 8.275, 1.937], [4.044, 4.715, 7.537], [3.759, 8.956, 6.967], [4.115, 2.22, 9.783], [0.491, 3.333, 8.623], [5.308, 2.383, 4.84], [4.394, 0.402, 6.869], [5.246, 5.11, 8.368], [2.973, 6.674, 8.62], [3.182, 5.983, 7.471]], "H": [[1.062, 0.034, 8.643], [2.451, 9.247, 3.457], [5.362, 0.715, 3.27], [2.265, 4.868, 2.774], [8.11, 4.759, 0.865], [6.52, 7.101, 6.391], [4.516, 7.608, 9.639], [1.122, 3.943, 7.975], [0.174, 2.641, 5.117], [6.373, 7.714, 8.268], [0.232, 3.365, 1.191], [0.633, 6.959, 6.773], [7.71, 6.212, 4.468], [3.122, 8.912, 7.844], [8.217, 2.841, 1.003], [5.691, 5.998, 7.918], [9.691, 3.981, 9.121], [2.445, 0.847, 5.395], [3.467, 4.01, 8.156], [5.619, 5.989, 3.666], [6.628, 2.188, 0.63], [3.791, 4.965, 2.834], [4.694, 1.701, 2.009], [9.114, 5.717, 8.822], [1.689, 0.075, 6.749], [7.847, 1.004, 3.083], [7.629, 0.505, 5.098], [7.038, 3.589, 4.387], [9.499, 1.28, 3.702], [6.265, 8.972, 9.486], [6.908, 2.908, 2.184], [6.281, 2.943, 7.972], [8.894, 6.194, 1.238], [1.006, 6.6, 3.888], [2.445, 8.624, 0.225], [4.512, 8.182, 7.077], [6.577, 6.147, 0.898], [2.223, 7.452, 8.598], [8.932, 2.766, 3.143], [3.753, 0.226, 9.144], [1.14, 2.897, 9.387], [7.422, 0.628, 9.644], [7.901, 2.572, 8.851], [5.037, 0.447, 5.994], [0.738, 5.007, 0.926], [5.006, 0.656, 7.719], [4.641, 8.889, 3.678], [6.135, 9.37, 7.793], [7.514, 6.258, 9.323], [5.483, 7.831, 0.996], [8.395, 9.057, 7.342], [3.621, 8.864, 4.906], [7.711, 8.027, 1.338], [2.44, 6.182, 1.348], [7.007, 0.251, 1.815], [3.672, 1.208, 6.779], [6.022, 4.368, 8.439], [0.659, 7.75, 1.563], [7.474, 4.927, 6.365], [6.535, 8.715, 5.707], [3.682, 0.543, 2.822], [5.641, 7.414, 4.913], [4.954, 2.342, 9.115], [8.017, 6.419, 7.667], [0.047, 7.896, 8.603], [5.955, 4.481, 2.906], [1.389, 1.98, 6.584], [5.838, 9.336, 1.705], [9.035, 7.966, 0.151], [6.157, 1.765, 4.593]]}}, "structure_relaxed_by_dft": {"cubic_cell_side_angstrom": 9.913, "positions_angstrom": {"C": [[3.446, 6.616, 1.46], [4.597, 8.279, 2.844], [1.135, 8.66, 1.939], [9.59, 0.822, 5.954], [7.206, 2.191, 1.471], [8.39, 6.571, 8.609], [0.093, 8.456, 4.662], [8.278, 5.431, 1.735], [4.716, 5.452, 9.68], [4.36, 4.59, 0.769], [4.277, 3.95, 6.253], [0.528, 4.406, 1.746], [6.412, 2.613, 6.945], [1.666, 3.009, 3.599], [0.887, 0.135, 9.731], [6.58, 7.577, 5.455], [8.24, 4.598, 5.652], [1.413, 7.554, 4.228], [8.013, 3.843, 4.552], [8.344, 1.88, 8.214], [4.424, 1.275, 2.899], [1.772, 9.256, 0.715], [0.517, 0.685, 3.546], [9.167, 8.652, 3.426], [2.134, 8.3, 3.055], [0.016, 9.555, 2.529], [5.346, 3.031, 6.026], [1.957, 9.849, 5.778], [9.653, 6.581, 6.248], [9.07, 0.369, 1.526], [2.071, 4.911, 5.607], [1.834, 3.98, 2.425], [3.155, 3.948, 5.376], [7.798, 0.934, 2.101], [6.606, 8.672, 8.835], [1.414, 1.693, 2.908], [8.225, 1.001, 5.896], [7.147, 7.693, 2.193], [4.17, 2.251, 4.001], [5.75, 5.543, 2.67], [9.503, 5.222, 5.823], [3.019, 3.004, 4.336], [2.597, 3.087, 1.491], [6.94, 6.177, 1.931], [7.543, 1.82, 6.92], [8.024, 9.101, 8.459], [9.735, 2.325, 7.876], [9.34, 4.863, 2.649], [8.005, 7.989, 3.388], [9.428, 0.461, 0.227], [9.133, 3.714, 3.628], [2.948, 8.679, 5.733], [2.315, 7.369, 5.452], [0.405, 1.727, 6.843], [3.428, 7.744, 2.467], [8.322, 0.596, 9.118], [1.961, 1.773, 1.656], [0.485, 3.416, 4.447], [0.601, 9.893, 5.035], [0.767, 4.583, 5.318], [2.498, 6.208, 6.169], [3.277, 1.095, 9.615], [2.15, 0.793, 0.59], [3.922, 6.719, 9.84], [9.103, 7.511, 5.436], [7.839, 7.241, 4.661], [8.975, 7.957, 8.852], [3.696, 3.299, 0.693], [4.316, 5.436, 2.01], [5.759, 8.292, 1.938], [4.047, 4.716, 7.525], [3.911, 8.816, 6.887], [3.999, 2.233, 9.663], [0.525, 3.359, 8.666], [5.281, 2.343, 4.822], [4.672, 0.19, 6.759], [5.249, 5.16, 8.344], [2.943, 6.674, 8.624], [3.154, 5.972, 7.475]], "H": [[1.068, 0.062, 8.667], [2.433, 9.268, 3.455], [5.333, 0.738, 3.149], [2.292, 4.885, 2.785], [8.032, 4.622, 1.016], [6.435, 6.853, 6.259], [4.454, 7.662, 9.642], [1.271, 3.878, 8.059], [0.197, 2.59, 5.082], [6.122, 8.13, 8.027], [0.14, 3.535, 1.196], [0.616, 6.829, 6.814], [7.783, 6.179, 4.405], [3.379, 8.777, 7.837], [7.984, 2.769, 0.972], [5.668, 6.069, 7.901], [9.735, 4.093, 9.06], [2.515, 0.84, 5.531], [3.491, 3.999, 8.148], [5.611, 5.979, 3.663], [6.423, 1.986, 0.737], [3.807, 4.974, 2.844], [4.612, 1.762, 1.951], [9.176, 5.817, 8.636], [1.719, 0.015, 6.843], [7.986, 1.148, 3.158], [7.645, 0.479, 5.139], [7.027, 3.502, 4.292], [9.53, 1.27, 3.729], [6.645, 8.0, 9.68], [6.753, 2.824, 2.234], [6.292, 3.013, 7.936], [8.852, 6.128, 1.111], [0.998, 6.606, 3.859], [2.476, 8.604, 0.218], [4.585, 7.961, 6.888], [6.582, 6.18, 0.888], [2.189, 7.459, 8.592], [8.942, 2.851, 2.976], [3.537, 0.334, 8.894], [1.045, 2.921, 9.521], [7.429, 0.752, 9.71], [7.904, 2.661, 8.841], [5.152, 0.244, 5.782], [0.765, 5.153, 0.975], [5.445, 0.302, 7.505], [4.643, 8.959, 3.677], [5.96, 9.504, 9.12], [7.653, 6.301, 9.36], [5.446, 7.778, 1.046], [8.087, 9.197, 7.377], [3.583, 8.84, 4.863], [7.741, 8.051, 1.344], [2.429, 6.216, 1.405], [7.042, 0.165, 2.164], [4.02, 1.06, 6.843], [6.064, 4.453, 8.414], [0.647, 7.731, 1.6], [7.436, 4.862, 6.33], [6.645, 8.572, 5.896], [3.639, 0.554, 2.737], [5.688, 7.539, 4.828], [4.834, 2.342, 8.981], [7.894, 6.503, 7.645], [0.004, 8.065, 8.308], [5.974, 4.49, 2.862], [1.418, 2.021, 6.602], [5.822, 9.331, 1.6], [9.233, 8.031, 9.911], [6.119, 1.702, 4.582]]}}, "run_times": ["melt and quenches on learned NEPs in LAMMPS, and an anneal on PET-MAD-S 1.6, 6 runs (149 atoms): 6,809 to 8,679 s each on 4 vCPUs (AMD EPYC).", "r²SCAN+rVV10 relaxation in VASP, 5 runs (149 atoms): 327 to 1,593 s each on 16 vCPUs (AMD EPYC).", "r²SCAN response to a field in VASP (149 atoms): 822 s on 16 vCPUs (Intel Xeon).", "r²SCAN+rVV10 force constants in VASP (149 atoms): 465 s on 16 vCPUs (AMD EPYC).", "r²SCAN+rVV10 elastic constants in VASP, 5 runs (149 atoms): 522 to 745 s each on 16 vCPUs (Intel Xeon).", "HSE06 levels in VASP, 3 runs (149 atoms): 62 to 321 s each on 16 vCPUs (AMD EPYC, Intel Xeon).", "r²SCAN optical spectrum in VASP, 3 runs (149 atoms): 315 to 590 s each on 16 vCPUs (Intel Xeon).", "r²SCAN response to a field in VASP, with no result, 2 runs: 43 to 1,941 s each on 16 vCPUs (Intel Xeon)."]}